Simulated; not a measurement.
{"formula": "Sr6Mg2In", "space_group": "Fmmm", "property": "orbital make-up of the electronic states", "method": {"name": "r²SCAN, with Löwdin's projections of the states", "program": "our DFT code", "known_error": "In our tests on 61 crystals, our DFT code and VASP agreed within 0.05 eV on a centre and 1 point on a share nine times in ten, but another choice of orbitals often changes a share by 10 to 60% of itself, and typically moves a centre by 0.1 eV, or by 0.3 for an early metal's d and 0.7 for a metal's p."}, "notes": ["Our DFT code projects the states on free atoms' orbitals, made orthogonal by Löwdin's method, and our own script averages over energy, so counts and shares are approximate.", "A shell's centre is the mean energy of the middle 80% of its filled states, over all its element's atoms, and its marks are the means around their 10% and 90% points. Its count includes its share of the bonds, so a formally empty shell has one too.", "Energies are from the Fermi level, and states are counted down to −17 eV. A shell may have gaps between its marks, so its centre is a mean and needn't be a level. Weight in a distant band can pull a mark far out, and the centre too.", "Densities of states are of both spins, and are converged to about 5%, except beside narrow peaks and in dips. Those at the Fermi level are averaged over about 0.1 eV, so beside a steep edge they take in its tail.", "The rest of the states lies in shells that aren't named, such as most elements' outer s, or in no orbital, as between the atoms. Most metals' empty p shells aren't projected on, so their neighbours' counts and shares take in part of that weight.", "The empty d shell of Sr is projected on for the shares, and not for the counts.", "The d shell of Sr is wide enough to take in part of the neighbours' states, so its weight at the Fermi level can be too high.", "These states are calculated without spin–orbit coupling, which would split In 5p."], "caution": "The crystal's structure or ground state is in some doubt; see the notes after the results.", "structure": {"cell": {"a": 5.881, "b": 14.677, "c": 17.658}, "sites": [["Sr", "8h", 0, 0.3659, 0], ["Sr", "16m", 0, 0.1407, 0.1621], ["Mg", "8i", 0, 0, 0.3271], ["In", "4a", 0, 0, 0]], "relaxed_in": "r²SCAN", "starting_structure": "a calculated one from the Alexandria database"}, "values": {"filled_shells": {"In 5s": {"electrons_per_atom": 1.7, "centre_eV": -5.08, "lower_mark_eV": -5.6, "upper_mark_eV": -2.4}, "In 5p": {"electrons_per_atom": 3.6, "centre_eV": -1.04, "lower_mark_eV": -2.4, "upper_mark_eV": -0.3}}, "states_at_the_fermi_level_per_eV_per_atom": 0.86, "mean_states_per_eV_per_atom_in_ranges_from_the_fermi_level": {"−1.5 to 0 eV": 0.74, "−0.3 to 0 eV": 0.88, "0 to 0.3 eV": 0.81, "0 to 1.5 eV": 0.96}, "shares_at_the_fermi_level_percent": {"Sr 4d": 66, "In 5p": 10, "the rest": 24}, "states_at_the_fermi_level_per_eV_per_atom_of_its_element": {"Sr 4d": 0.86, "In 5s": 0.028, "In 5p": 0.77}}, "ground_state": {"method": "r²SCAN", "program": "our DFT code", "energy_above_hull_meV_per_atom": 36, "magnetic_order": "ferromagnetic", "kind_of_order_is_decided_in_this_method": false}, "notes_on_the_results": {"notes": ["Within 1.5 eV of the Fermi level the density of states, per eV and atom and averaged over about 0.1 eV, is highest (1.27) at +1.20 eV. Within 1.5 eV of the Fermi level it is lowest (0.51) at −1.40 eV.", "The remaining notes are on the crystal's structure and ground state.", "DFT often gives a metal weak moments that the real one lacks, so this one's may not be real."]}, "run_times": {"this_property": ["Our DFT code, r²SCAN single point with density of states, 8 runs (9 atoms, 13×13×13 k-mesh for the density of states, spin-polarised): from 2.4 min (7×7×7 k-mesh) to 5.0 min (10×10×10 k-mesh) on 16 vCPUs (AMD EPYC), summing to 29 min.", "Of these, the runs added for the analysis of the shells (methods run: r²SCAN) used 3.8 vCPU-hours.", "Of these, the runs added for the analysis of the Fermi level (methods run: r²SCAN) used 3.9 vCPU-hours.", "A calculation may also rest on runs that weren't added for it."]}}